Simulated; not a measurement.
{"formula": "NdSmO2Cl2", "space_group": "P4mm", "property": "orbital make-up of the electronic states", "method": {"name": "r²SCAN, with Löwdin's projections of the states", "program": "our DFT code", "known_error": "In our tests on 61 crystals, our DFT code and VASP agreed within 0.05 eV on a centre and 1 point on a share nine times in ten, but another choice of orbitals often changes a share by 10 to 60% of itself, and typically moves a centre by 0.1 eV, or by 0.3 for an early metal's d and 0.7 for a metal's p."}, "notes": ["Our DFT code projects the states on free atoms' orbitals, made orthogonal by Löwdin's method, and our own script averages over energy, so counts and shares are approximate.", "A shell's centre is the mean energy of the middle 80% of its filled states, over all its element's atoms, and its marks are the means around their 10% and 90% points. Its count includes its share of the bonds, so a formally empty shell has one too.", "What a shell has below the lowest energy that is counted, as in the 2s bands of N, O and F, is left out, so its count can be short.", "Energies are from the valence-band top, and states are counted down to −12 eV. A shell may have gaps between its marks, so its centre is a mean and needn't be a level. Weight in a distant band can pull a mark far out, and the centre too.", "The shares of the highest filled and the lowest empty state are means over any states that are degenerate with them. Those within 0.3 eV can differ, since a flatter band nearby can outweigh that state.", "The rest of the states lies in shells that aren't named, such as most elements' outer s, or in no orbital, as between the atoms. Most metals' empty p shells aren't projected on, so their neighbours' counts and shares take in part of that weight.", "The d shells of Nd and Sm are wide enough to take in part of the neighbours' states, so their weight in the filled states can be too high.", "The remaining notes are on the crystal's structure and ground state.", "Nd and Sm are calculated as trivalent, with their 4f electrons held in the core, so those moments and levels are left out. Their PAW files are pslibrary's, regenerated with an added f projector that was set by agreement with VASP.", "Sm's empty 4f level may really lie below the conduction band, and narrow the gap.", "The gap in r²SCAN is usually too narrow, unless a real 4f level lies inside it."], "structure": {"cell": {"a": 4.018, "c": 6.775}, "sites": [["Nd", "1a", 0, 0, 0], ["Sm", "1b", 0.5, 0.5, 0.3457], ["O", "2c", 0.5, 0, 0.1775], ["Cl", "1a", 0, 0, 0.5451], ["Cl", "1b", 0.5, 0.5, 0.8019]], "relaxed_in": "r²SCAN", "starting_structure": "a calculated one from the Open Quantum Materials Database"}, "values": {"filled_shells": {"Nd 5d": {"electrons_per_atom": 1.3, "centre_eV": -2.04, "lower_mark_eV": -3.3, "upper_mark_eV": -0.7}, "Sm 5d": {"electrons_per_atom": 1.2, "centre_eV": -2.02, "lower_mark_eV": -3.3, "upper_mark_eV": -0.8}, "O 2p": {"electrons_per_atom": 4.8, "centre_eV": -1.2, "lower_mark_eV": -2.5, "upper_mark_eV": -0.2}, "Cl 3p": {"electrons_per_atom": 5.5, "centre_eV": -1.98, "lower_mark_eV": -3.3, "upper_mark_eV": -0.6}}, "shares_within_0.3_eV_of_the_valence_band_top_percent": {"O 2p": 79, "Cl 3p": 15, "Nd 5d": 2, "Sm 5d": 2, "the rest": 3}, "shares_within_0.3_eV_of_the_conduction_band_bottom_percent": {"Nd 5d": 40, "Sm 5d": 30, "O 2p": 1, "the rest": 29}, "shares_of_the_highest_filled_state_percent": {"O 2p": 65, "Cl 3p": 29, "Nd 5d": 2, "Sm 5d": 2, "the rest": 2}, "shares_of_the_lowest_empty_state_percent": {"Nd 5d": 39, "Sm 5d": 31, "the rest": 30}}, "ground_state": {"method": "r²SCAN", "program": "our DFT code", "energy_above_hull_meV_per_atom": 2, "magnetic_order_without_4f_moments": "none"}, "run_times": {"this_property": ["Our DFT code, r²SCAN single point with density of states (6 atoms, 144 k-points, 1,568-point k-mesh for the density of states): 40 s on 4 vCPUs (Intel Xeon)."]}}